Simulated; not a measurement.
{"material": "Hf0.75Zr0.25O2 with Sr on 6.25% of the cation sites and compensating vacancies on 3.12% of the O sites, stress-free", "series": ["Fluorite oxides with 2 Sr on cation sites and 2 anion vacancies, in a cell of 32 formula units, stress-free: the host changes", "Hf0.75Zr0.25O2 with n Sr on cation sites and n anion vacancies, in a cell of 32 formula units, stress-free: the number n changes", "Hf0.75Zr0.25O2 with 2 X on cation sites and 2 anion vacancies, in a cell of 32 formula units, stress-free: the element X changes"], "method": "Plane-wave PAW DFT in our DFT code, with static nuclei, in a neutral periodic cell of 32 formula units, Hf23Zr7Sr2O62. Structures were searched with the learned potential PET-MAD, which also proposed the steps, and relaxed on r²SCAN+rVV10's forces at the k-point (¼, ¼, ¼). Values in r²SCAN, PBEsol and LDA are each relaxed again in that functional, on its own lattice, and HSE06's are single points on the r²SCAN+rVV10 structures. Energies, gaps and charges are taken on four k-points that include Γ, after a search for lower electronic states, which also tries spin in the main method, and in the others if the gap is narrow. A gap is between the last filled and the first empty level there, a defect's included. The smooth cutoff is centred at 570 eV, or 510 eV in HSE06. The cell's edges are free and its angles held, but for the monoclinic phase's own. The polar phase's long axis is a, its polar and spacer layers alternate along b, and its polar axis is c. Space groups are those of the pure oxides. Each phase was tested for a plateau by relaxing its atoms further, towards 0.001 eV/Å, and then its cell if they moved, and any fall of over 0.5 meV per formula unit was kept. The cations are in one fixed quasi-random arrangement. Coordinations are Hoppe's effective ones, with their weighted bond lengths. PET-MAD tried each compensating vacancy or guest anion on each site in turn, separately in each stress-free phase. With several such vacancies that reaches only a few of their arrangements, so a phase's lowest one may lie several to tens of meV per formula unit under the one that is given. The search for the tetragonal phase leans against forms in which Hf and Zr lose their eighth bond, and of two searches for a sevenfold phase, one that keeps it whole is preferred to one that half collapses. Two cells' levels are lined up by the mean electrostatic potential at their O atoms. There is no vibrational, surface or interface energy.", "known_errors": ["The checks against measurements give mean differences, for r²SCAN+rVV10 unless another method is named. Our marks were set beforehand. A value's is in brackets, and changes between compositions or stresses have to be within 50% of their size, with 80% going the right way.", "The polar phase's lattice constants, against measured ones of HfO2 with Ce, Y or Zr and of ZrO2: 0.6% off on 16 values (mark 1%). This met our marks.", "The HSE06 gap, against a film of Hf0.5Zr0.5O2: 6% too high on 1 value (mark 10%). This met our marks.", "The tetragonal phase's energy over the monoclinic's at 0 K, against the heats of that change in hot HfO2 and ZrO2: 28% too high on 2 values (mark 30%); the change is 98% off. This missed our marks.", "Whether the dopants with which one lab found a high remanent polarisation (Y, La, Sr, Ba, Nd, Sm and Er) favour polar over monoclinic HfO2, at 6.25%, more than those with a low one (Al, Ga, In, Mg, Co and Ni): 42 of 42 pairs go the right way. This met our marks. The order within either group wasn't tested.", "Which way HfO2's phases move with more Y, Sr, Ba, Mg or Ce, against experiment: 5 of 6 go the right way. This met our marks. The wrong one is Mg's.", "Other dopants weren't checked, nor the effects of vacancies or strain.", "VASP's r²SCAN+rVV10 differs by 6% on 23 energies (of 36 meV per formula unit on average).", "In undoped crystals, on 33 energies (of 47 meV per formula unit on average), the differences from the RPA are 6% for r²SCAN+rVV10, 33% for r²SCAN, 13% for PBEsol, 35% for LDA and 50% for HSE06.", "A doped cell's stress-free phases are searched twice, the second time harder. So a lower form may remain.", "Another quasi-random arrangement of the dopants changed 84 energies between phases by 24% on average, and 28 meV per formula unit at most."], "doubts": ["Some of these results are doubtful; see the notes after them."], "energy_over_the_polar_phase_meV_per_formula_unit": {"monoclinic (P2₁/c)": {"r²SCAN+rVV10": -17.9, "r²SCAN": -33.0, "PBEsol": -33.0, "LDA": -21.4, "HSE06": -42.2, "methods_agree_on_the_sign": "yes"}, "antipolar orthorhombic (Pbca)": {"r²SCAN+rVV10": -27.8, "r²SCAN": -24.5, "PBEsol": -23.0, "LDA": -25.1, "HSE06": -20.2, "methods_agree_on_the_sign": "yes"}, "tetragonal (P4₂/nmc)": {"r²SCAN+rVV10": -17.1, "r²SCAN": -15.0, "PBEsol": -17.7, "LDA": -25.8, "HSE06": -18.7, "methods_agree_on_the_sign": "yes"}}, "lowest_of_these": {"r²SCAN+rVV10": "antipolar", "r²SCAN": "monoclinic", "PBEsol": "monoclinic", "LDA": "tetragonal or antipolar (within 2 meV)", "HSE06": "monoclinic"}, "r²SCAN+rVV10_over_the_polar_phase_in_two_other_quasi_random_arrangements_searched_once_meV_per_formula_unit": [{"monoclinic": -16.7, "antipolar": -55.1, "tetragonal": -19.4}, {"monoclinic": -16.3, "antipolar": -24.6, "tetragonal": -26.1}], "changes": {"from": "Hf0.75Zr0.25O2, stress-free", "the monoclinic (P2₁/c) phase's energy over the polar phase's, in meV per formula unit": {"r²SCAN+rVV10": 23.6, "r²SCAN": 25.7, "PBEsol": 25.6, "LDA": 25.4, "HSE06": 25.3, "methods_agree_on_the_sign": "yes"}, "the antipolar orthorhombic (Pbca) phase's energy over the polar phase's, in meV per formula unit": {"r²SCAN+rVV10": -9.5, "r²SCAN": -10.0, "PBEsol": -7.6, "LDA": -7.8, "HSE06": -8.2, "methods_agree_on_the_sign": "yes"}, "the tetragonal (P4₂/nmc) phase's energy over the polar phase's, in meV per formula unit": {"r²SCAN+rVV10": -84.6, "r²SCAN": -84.4, "PBEsol": -80.5, "LDA": -79.5, "HSE06": -84.3, "methods_agree_on_the_sign": "yes"}, "the polar phase's gap, in eV": {"r²SCAN+rVV10": -0.7, "r²SCAN": -0.65, "PBEsol": -0.6, "LDA": -0.66, "HSE06": -0.73, "methods_agree_on_the_sign": "yes"}, "the polar phase's last filled and first empty levels, in eV": {"HSE06": [0.0, -0.73]}}, "phases": {"polar orthorhombic (Pca2₁)": {"search": "PET-MAD relaxed 251 starts, of which 211 kept this phase, and r²SCAN+rVV10 refined 14.", "r²SCAN+rVV10": {"a_b_c_A": [5.266, 5.031, 5.102], "volume_per_cation_site_A3": 33.8, "by_element": {"Sr": {"coordination": 6.1, "bond_A": 2.449, "bader_charge_e": 1.59}, "Hf": {"coordination": 6.6, "bond_A": 2.127, "bader_charge_e": 2.72}, "Zr": {"coordination": 6.3, "bond_A": 2.129, "bader_charge_e": 2.67}, "O": {"coordination": 3.3, "bond_A": 2.13, "bader_charge_e": -1.36}}, "mean_anion_shifts_from_fluorite_A": {"tetragonal_along_a": 0.345, "polar_along_c": 0.28, "antipolar_along_c": 0.282}, "rms_shift_from_the_pure_phase_A": 0.15}, "r²SCAN": {"a_b_c_A": [5.282, 5.045, 5.118]}, "PBEsol": {"a_b_c_A": [5.26, 5.031, 5.099]}, "LDA": {"a_b_c_A": [5.213, 4.99, 5.054]}, "gap_eV": {"r²SCAN+rVV10": 3.98, "r²SCAN": 4.02, "PBEsol": 3.52, "LDA": 3.48, "HSE06": 5.09}, "lowest_sites_found": [{"what": "anion vacancy", "bonded_sites": ["Hf", "Hf", "Sr"], "nearest_dopant_A": 2.0, "nearest_vacancy_A": 6.9}, {"what": "anion vacancy", "bonded_sites": ["Hf", "Sr", "Zr"], "nearest_dopant_A": 2.0, "nearest_vacancy_A": 6.9}]}, "monoclinic (P2₁/c)": {"search": "PET-MAD relaxed 171 starts, of which 171 kept this phase, and r²SCAN+rVV10 refined 15.", "r²SCAN+rVV10": {"a_b_c_A": [5.281, 5.104, 5.231], "angles_deg": [90.0, 90.0, 98.8], "volume_per_cation_site_A3": 34.84, "by_element": {"Sr": {"coordination": 5.6, "bond_A": 2.409, "bader_charge_e": 1.6}, "Hf": {"coordination": 6.6, "bond_A": 2.124, "bader_charge_e": 2.71}, "Zr": {"coordination": 6.3, "bond_A": 2.127, "bader_charge_e": 2.67}, "O": {"coordination": 3.3, "bond_A": 2.129, "bader_charge_e": -1.36}}}, "r²SCAN": {"a_b_c_A": [5.316, 5.131, 5.232], "angles_deg": [90.0, 90.0, 99.1]}, "PBEsol": {"a_b_c_A": [5.292, 5.113, 5.222], "angles_deg": [90.0, 90.0, 99.2]}, "LDA": {"a_b_c_A": [5.235, 5.064, 5.186], "angles_deg": [90.0, 90.0, 99.1]}, "gap_eV": {"r²SCAN+rVV10": 4.18, "r²SCAN": 4.24, "PBEsol": 3.7, "LDA": 3.64, "HSE06": 5.27}, "last_filled_and_first_empty_levels'_shifts_from_the_polar_phase_eV": {"HSE06": [0.02, 0.2]}, "lowest_sites_found": [{"what": "anion vacancy", "bonded_sites": ["Hf", "Sr", "Zr"], "nearest_dopant_A": 2.1, "nearest_vacancy_A": 7.5}, {"what": "anion vacancy", "bonded_sites": ["Hf", "Sr", "Zr"], "nearest_dopant_A": 2.1, "nearest_vacancy_A": 7.5}]}, "antipolar orthorhombic (Pbca)": {"search": "PET-MAD relaxed 171 starts, of which 168 kept this phase, and r²SCAN+rVV10 refined 8.", "r²SCAN+rVV10": {"a_b_c_A": [5.259, 5.003, 5.105], "volume_per_cation_site_A3": 33.57, "by_element": {"Sr": {"coordination": 5.9, "bond_A": 2.458, "bader_charge_e": 1.6}, "Hf": {"coordination": 6.6, "bond_A": 2.124, "bader_charge_e": 2.72}, "Zr": {"coordination": 6.5, "bond_A": 2.146, "bader_charge_e": 2.68}, "O": {"coordination": 3.3, "bond_A": 2.131, "bader_charge_e": -1.36}}}, "r²SCAN": {"a_b_c_A": [5.269, 5.02, 5.121]}, "PBEsol": {"a_b_c_A": [5.254, 5.002, 5.101]}, "LDA": {"a_b_c_A": [5.212, 4.958, 5.055]}, "gap_eV": {"r²SCAN+rVV10": 4.42, "r²SCAN": 4.45, "PBEsol": 3.89, "LDA": 3.87, "HSE06": 5.55}, "last_filled_and_first_empty_levels'_shifts_from_the_polar_phase_eV": {"HSE06": [-0.11, 0.35]}, "lowest_sites_found": [{"what": "anion vacancy", "bonded_sites": ["Hf", "Hf", "Sr"], "nearest_dopant_A": 2.0, "nearest_vacancy_A": 6.5}, {"what": "anion vacancy", "bonded_sites": ["Hf", "Hf", "Sr"], "nearest_dopant_A": 2.0, "nearest_vacancy_A": 6.5}]}, "tetragonal (P4₂/nmc)": {"search": "PET-MAD relaxed 291 starts, of which 239 kept this phase, and r²SCAN+rVV10 refined 18.", "r²SCAN+rVV10": {"a_b_c_A": [5.154, 5.112, 5.108], "volume_per_cation_site_A3": 33.64, "by_element": {"Sr": {"coordination": 7.0, "bond_A": 2.477, "bader_charge_e": 1.6}, "Hf": {"coordination": 6.6, "bond_A": 2.132, "bader_charge_e": 2.73}, "Zr": {"coordination": 6.7, "bond_A": 2.15, "bader_charge_e": 2.69}, "O": {"coordination": 3.4, "bond_A": 2.143, "bader_charge_e": -1.37}}, "rms_shift_from_the_pure_phase_A": 0.39, "share_of_Hf_and_Zr_with_eight_bonds_of_those_that_vacancies_allow": 0.36}, "r²SCAN": {"a_b_c_A": [5.171, 5.125, 5.121]}, "PBEsol": {"a_b_c_A": [5.147, 5.108, 5.103]}, "LDA": {"a_b_c_A": [5.1, 5.064, 5.056]}, "gap_eV": {"r²SCAN+rVV10": 4.5, "r²SCAN": 4.51, "PBEsol": 4.0, "LDA": 4.03, "HSE06": 5.64}, "last_filled_and_first_empty_levels'_shifts_from_the_polar_phase_eV": {"HSE06": [0.02, 0.57]}, "lowest_sites_found": [{"what": "anion vacancy", "bonded_sites": ["Hf", "Sr", "Zr", "Zr"], "nearest_dopant_A": 2.1, "nearest_vacancy_A": 3.3}, {"what": "anion vacancy", "bonded_sites": ["Hf", "Hf", "Hf", "Sr"], "nearest_dopant_A": 2.1, "nearest_vacancy_A": 3.3}]}, "non-polar orthorhombic (Pbcn)": {"search": "PET-MAD relaxed 379 starts, of which 166 kept this phase, and r²SCAN+rVV10 refined 7.", "not_found": "In r²SCAN+rVV10 it relaxed to a structure nearer to the polar phase. It ended 0.15 Å rms from the pure polar phase, with 0 atoms over 0.7 Å from its sites, and 9% of the way to another variant of it. That end lies at +0.0 meV per formula unit from the polar phase."}}, "r²SCAN+rVV10_structure_of_the_polar_phase": {"cell_A": [[10.533, 0.0, 0.0], [0.0, 10.063, 0.0], [0.0, 0.0, 10.203]], "fractional_positions": {"Sr": "0.0006 0.9871 0.0014; 0.2501 0.4889 0.2468", "Hf": "0.0180 0.0119 0.4973; 0.9808 0.2447 0.7511; 0.0198 0.5080 0.4986; 0.9890 0.7403 0.2568; 0.2329 0.0069 0.7461; 0.2572 0.2322 0.9803; 0.2656 0.2398 0.5062; 0.2331 0.5091 0.7507; 0.2691 0.7428 0.4975; 0.5161 0.0135 0.0029; 0.5006 0.2355 0.2608; 0.4845 0.2432 0.7515; 0.5089 0.5092 0.9961; 0.5139 0.5146 0.4983; 0.4831 0.7457 0.2505; 0.4829 0.7436 0.7497; 0.7423 0.0115 0.2467; 0.7350 0.0128 0.7483; 0.7642 0.2458 0.9996; 0.7697 0.2434 0.5021; 0.7307 0.5110 0.7517; 0.7470 0.7371 0.0116; 0.7656 0.7450 0.5026", "Zr": "0.9825 0.2453 0.2482; 0.0134 0.5173 0.0034; 0.9894 0.7333 0.7307; 0.2334 0.0163 0.2547; 0.2677 0.7454 0.9990; 0.5186 0.0081 0.5028; 0.7342 0.5109 0.2560", "O": "0.1455 0.1632 0.1309; 0.1185 0.1541 0.3779; 0.1308 0.1449 0.6236; 0.1223 0.1553 0.8649; 0.0477 0.4150 0.1761; 0.1778 0.4061 0.4579; 0.0624 0.4176 0.6912; 0.1887 0.4178 0.9457; 0.1182 0.6727 0.1150; 0.1178 0.6494 0.3794; 0.1355 0.6455 0.6215; 0.1138 0.6465 0.8679; 0.0685 0.9196 0.2233; 0.1915 0.9209 0.4483; 0.0617 0.9133 0.6883; 0.1947 0.9062 0.9179; 0.3877 0.1377 0.1232; 0.3730 0.1120 0.3745; 0.3859 0.1086 0.6254; 0.3686 0.1002 0.8720; 0.4226 0.3502 0.4173; 0.3152 0.3377 0.6876; 0.4275 0.3415 0.9284; 0.3923 0.6233 0.1159; 0.3790 0.6190 0.3804; 0.3811 0.6043 0.6260; 0.3652 0.6083 0.8716; 0.3249 0.8573 0.1738; 0.4336 0.8499 0.4251; 0.3207 0.8409 0.6769; 0.4457 0.8443 0.9266; 0.6354 0.1442 0.1272; 0.6253 0.1430 0.3780; 0.6344 0.1498 0.6274; 0.6122 0.1449 0.8785; 0.5362 0.4095 0.1764; 0.6733 0.4059 0.4279; 0.5658 0.4137 0.6818; 0.6807 0.4160 0.9300; 0.6291 0.6393 0.1306; 0.6188 0.6497 0.3782; 0.6327 0.6464 0.6272; 0.6128 0.6461 0.8769; 0.5776 0.9079 0.1738; 0.6875 0.9096 0.4252; 0.5705 0.9102 0.6786; 0.7019 0.9144 0.9305; 0.8751 0.1216 0.1301; 0.8696 0.1045 0.3774; 0.8841 0.1084 0.6230; 0.8565 0.1222 0.8666; 0.8013 0.3452 0.1800; 0.9267 0.3460 0.4277; 0.8141 0.3457 0.6768; 0.9262 0.3542 0.9247; 0.8738 0.6091 0.1260; 0.8656 0.6097 0.3756; 0.8803 0.6012 0.6239; 0.8669 0.6462 0.8786; 0.8325 0.8515 0.1617; 0.9353 0.8371 0.4433; 0.8189 0.8430 0.6839"}}, "notes_on_the_results": {"doubts": ["The cell that is listed as tetragonal is so only on average. It has distorted with the cell's own period, and only 36% of the Hf and Zr that could have eight bonds keep them. An undistorted tetragonal phase would lie higher."]}, "run_times": ["one phase's search with PET-MAD, and its r²SCAN+rVV10 relaxations in our DFT code, 20 runs (94 atoms): 543 to 6,915 s each on 8 vCPUs (AMD EPYC 9755, Intel Xeon, Intel Xeon 6975P-C).", "tighter r²SCAN+rVV10 relaxations of the phases in our DFT code, 12 runs (94 atoms): 63 to 167 s each on 8 vCPUs (AMD EPYC 9755, Intel Xeon Platinum 8124M).", "r²SCAN+rVV10 single points in our DFT code, with a search for lower electronic states and Bader charges (94 atoms): 2,560 s on 8 vCPUs (AMD EPYC 9755).", "the phases, bands and saddle relaxed again in r²SCAN, in our DFT code, with steps from PET-MAD (94 atoms): 4,567 s on 8 vCPUs (AMD EPYC 9755).", "tighter r²SCAN relaxations of the phases in our DFT code (94 atoms): 278 s on 8 vCPUs (AMD EPYC 9755).", "r²SCAN single points in our DFT code, with a search for lower electronic states (94 atoms): 1,006 s on 8 vCPUs (AMD EPYC 9755).", "the phases, bands and saddle relaxed again in PBEsol, in our DFT code, with steps from PET-MAD (94 atoms): 2,753 s on 8 vCPUs (AMD EPYC 9755).", "tighter PBEsol relaxations of the phases in our DFT code (94 atoms): 251 s on 8 vCPUs (AMD EPYC 9755).", "PBEsol single points in our DFT code, with a search for lower electronic states (94 atoms): 226 s on 8 vCPUs (AMD EPYC 9755).", "the phases, bands and saddle relaxed again in LDA, in our DFT code, with steps from PET-MAD (94 atoms): 1,909 s on 8 vCPUs (AMD EPYC 9755).", "tighter LDA relaxations of the phases in our DFT code (94 atoms): 224 s on 8 vCPUs (AMD EPYC 9755).", "LDA single points in our DFT code, with a search for lower electronic states (94 atoms): 202 s on 8 vCPUs (AMD EPYC 9755).", "HSE06 single points in our DFT code, with a search for lower electronic states, 3 runs (94 atoms): 14 to 70 s each on one H100.", "r²SCAN+rVV10 single points in our DFT code, with a search for lower electronic states, 2 runs (94 atoms): 262 to 377 s each on 8 vCPUs (AMD EPYC 9755)."]}